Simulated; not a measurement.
{"formula": "Pd8AlP2", "space_group": "C2/m", "property": "relaxed structure and formation energy", "method": {"name": "r²SCAN", "program": "dft", "known_error": "On alloys and other crystals with few anions or none in our tests, it missed measured formation enthalpies by 0.05 eV per atom and volumes by 1.5% on average. Its competing phases and elements may have used any of our builds. Put on one zero, their energies agreed within 0.13 meV per atom in nine of ten, but about one magnetic run in fifty ended in another state."}, "notes": ["A learned potential took the relaxation's first steps, and DFT finished it. No distortion of lower symmetry was looked for, except any that an order of spins or orbitals brings, so the crystal may be unstable against one.", "The hull is built from a list of measured and predicted phases of these elements, in the same method. Most of those were relaxed by a learned potential and then loosely by DFT, which in a few left the potential's cell as it was.", "In our tests the cohesive energies of 22 transition metals missed by 0.4 eV per atom on average, and a compound carries its elements' errors in proportion.", "The states at the Fermi level are averaged over about 0.1 eV.", "A label such as Pd1 counts that element's sites, in the structure's order.", "The formation energy is relative to fcc Pd (ferromagnetic in r²SCAN, unlike the real metal; the moments lower that metal by about 10 meV per Pd atom), fcc Al and black P (measured enthalpies usually start from red P or else from white P, which lies higher).", "Our list of phases has no other structure of this formula, so none was compared."], "structure": {"cell": {"a": 7.284, "b": 10.615, "c": 4.337, "beta": 105.09}, "sites": [["Pd", "4g", 0, 0.241, 0], ["Pd", "4i", 0.3726, 0, 0.1815], ["Pd", "8j", 0.194, 0.1287, 0.5894], ["Al", "2a", 0, 0, 0], ["P", "4h", 0, 0.3227, 0.5]], "relaxed_in": "r²SCAN", "before_relaxation": {"source": "a calculated one from the Alexandria database", "space_group": "C2/m", "cell": {"a": 7.32, "b": 10.711, "c": 4.378, "beta": 105.18}, "sites": [["Pd", "4g", 0, 0.2404, 0], ["Pd", "4i", 0.373, 0, 0.1826], ["Pd", "8j", 0.1949, 0.1286, 0.5911], ["Al", "2a", 0, 0, 0], ["P", "4h", 0, 0.3221, 0.5]]}}, "values": {"formation_energy_eV_per_atom": -0.566, "energy_above_hull_meV_per_atom": 50, "cohesive_energy_eV_per_atom": 4.49, "band_gap_eV": 0.0, "states_at_fermi_level_per_eV_per_atom": 0.32, "unenhanced_sommerfeld_coefficient_mJ_per_K2_per_mol_of_atoms": 0.76, "density_g_per_cm3": 9.64, "volume_Å3_per_atom": 14.72, "magnetic_order": "none", "dimensions_of_bonding": 3, "is_polar": false, "nearest_neighbours_Å": {"Pd–P": 2.34, "Pd–Al": 2.56}, "neighbours": {"Pd1": "2 P at 2.34 Å, 1 Al at 2.56 Å and 8 Pd at 2.81 to 3.07 Å", "Pd2": "2 P at 2.38 Å (105° apart), 1 Al at 2.62 Å and 8 Pd at 2.73 to 3.07 Å", "Pd3": "2 P at 2.42 and 2.47 Å (108° apart), 8 Pd at 2.73 to 2.90 Å and 2 Al at 2.89 and 2.92 Å", "Al": "12 Pd at 2.56 to 2.92 Å [cuboctahedron]", "P": "8 Pd at 2.34 to 2.47 Å [PPd₈ square antiprism]"}, "lowest_mixture_of_other_formulas": [{"formula": "Pd5AlP", "space_group": "P4/mmm", "share_of_atoms": 0.636, "formation_energy_eV_per_atom": -0.677, "structure_is_by_analogy": true}, {"formula": "Pd3P", "space_group": "Pnma", "share_of_atoms": 0.364, "formation_energy_eV_per_atom": -0.509, "structure_is_from": "the Materials Project"}], "energy_above_that_mixture_meV_per_atom": 50}, "notes_on_the_results": {"notes": ["No lower state came from starting with parallel spins."]}, "run_times": {"relaxation_and_ground_state": ["The learned potential PET-MAD, first guess at the structure, which DFT may not use (11 atoms): 16 s on 4 vCPUs (AMD EPYC).", "r²SCAN single point, 2 runs (11 atoms): 14 s (200 k-points, light settings) and 17 s (72 k-points, spin-polarised) on 4 vCPUs (AMD EPYC).", "r²SCAN single point, 3 runs (11 atoms): from 8 s (200 k-points, spin-polarised, light settings) to 14 s (588 k-points) on 16 vCPUs (AMD EPYC), summing to 31 s.", "r²SCAN relaxation, 2 runs (11 atoms): 15 s (250 k-points, 6 steps) and 20 s (588 k-points, 5 steps) on 16 vCPUs (AMD EPYC).", "r²SCAN single point with band energies (11 atoms, 288 k-points, bands at 382 k-points): 18 s on 16 vCPUs (AMD EPYC).", "Together these used 26 vCPU-minutes."]}}